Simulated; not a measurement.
{"subject": "Diffusion of one Zr adatom on bare InP(110)", "series": ["Adatoms on bare InP(110), in which the adatom changes", "Zr adatoms on bare faces of compounds and semiconductors, in which the substrate changes"], "substrate": "The cell has In₃₀P₃₀ and one adatom, in 12.49 × 11.77 Å at 90°, and is 24.3 Å high. The slab was cut from the bulk crystal, with 5 atomic layers and a bare, relaxed back. The lowest 2 are held. Its lattice constants are r²SCAN+rVV10's. The clean slab was relaxed in each semilocal method, also from one random shake, which found nothing lower by over 0.02 eV.", "method": {"r²SCAN+rVV10": "Plane-wave PAW in the DFT code, with a cutoff of 450 eV (the middle of a smooth one), 2 × 2 k-points shifted off Γ, Gaussian smearing of 0.01 eV extrapolated to zero, and a dipole correction. Spin is collinear, with a free moment. Each site and saddle is converged to 0.03 eV/Å on DFT's own forces, and each saddle's DFT curvature along its path is negative or nearly zero, unless a doubt says otherwise. Forces had an SCF tolerance of 1e-6 eV an atom, which is looser than the default. Each energy had the default, and the program's search for lower electronic states.", "rev-vdW-DF2": "Converged in the same way in the same cell, with a cutoff of 420 eV. Its points began at r²SCAN+rVV10's, and it had no search of its own for other sites or paths.", "PBEsol": "Converged in the same way in the same cell, with a cutoff of 420 eV. Its points began at r²SCAN+rVV10's, and it had no search of its own for other sites or paths.", "HSE06+D3(BJ)": "Single points on r²SCAN+rVV10's structures, at 420 eV, with the search for lower electronic states. D3 has its published weights, under which its coefficients can jump along a path, so the barriers are HSE06's without it. Only each route's highest saddle was repeated.", "search": "The learned potential PET-MAD-S v1.6.0, corrected to this case's 32 r²SCAN+rVV10 points, proposed the structures. From 17 unlike places it found 1 site and traced 2 paths between sites. Exchange with the surface's atoms isn't covered. Every energy here is DFT's, but which sites a saddle joins, and the stability of each point in other directions, rest on that corrected potential. One more round let routes stop at minima beneath the surface that lie above the lowest site, and gave no clearly lower route on the corrected potential.", "left_out": "The energies have no zero-point or thermal part, and no spin–orbit coupling. The cell is neutral, and the surface has no defects but those named."}, "known_errors": ["Against 87 measured barriers on flat faces, mostly of metals, r²SCAN+rVV10's median error is 26% (0.08 eV), more often too high than too low, which misses our mark of 20%. Between cases that share an adatom or a substrate and differ by over 0.1 eV, it has the right order in 169 of 186 pairs, with a mean error of 47% of the mean difference. The measurements have errors too, and those of different laboratories sometimes differ severalfold. Only 9 of them aren't on metals (Ge(001), Si(001), TiO2(110), graphene), and there the median error is 31% (0.09 eV), or 26% in PBEsol.", "Against 26 measured adsorption energies of metal atoms, nearly all on metals, r²SCAN+rVV10's median error is 26% (0.53 eV; always guessing the measured median gives 15%), and it binds too strongly in 21. That misses our mark of 10%.", "A harder search from other starts, begun on another potential, was made for 19 random cases of this sort (4 slower ones, on the less symmetric faces above all, had not ended, and may do worse). It changed 1 of 18 barriers by over 0.03 eV (+0.12 eV), and 3 more had a value in only one of the searches. Rearranged structures are only met by chance, and it met one over 0.1 eV below the usual search's lowest in 4 of those cases. In one its lowest site was 0.1 eV (3%) lower.", "Thicker or wider slabs of this sort weren't tried with an adatom."], "meanings": "An adsorption energy is from the clean slab and the free atom, and is negative where the atom binds. A barrier for hopping is the highest saddle on the lowest route that was found from the adatom's lowest site to a copy of it, less that site's energy. A structure counts as rearranged, and not as a site, if an atom of the slab has left its place, or if the adatom lies over 2 Å below where it would touch the slab from above (by covalent radii).", "doubts": ["Some of these results are doubtful; see the notes after them."], "energies_eV": {"barrier for hopping, in the easiest direction": {"r²SCAN+rVV10": 1.578, "rev-vdW-DF2": 1.431, "PBEsol": 1.793, "HSE06": 1.504}, "adsorption energy": {"r²SCAN+rVV10": -4.564, "rev-vdW-DF2": -5.078, "PBEsol": -5.535, "HSE06+D3(BJ)": -4.784}, "adsorption energy in the rearranged structure": {"r²SCAN+rVV10": -5.4}}, "not_found": ["r²SCAN+rVV10 has no barrier for hopping in any other direction, as the paths that were tried lead down into a rearranged structure."], "agreement_between_methods": ["The barrier for hopping spans 0.362 eV among these 4 methods, or 23% of their mean size.", "The adsorption energy spans 0.971 eV among these 4 methods, or 19% of their mean size.", "They agree on the sign of each energy that more than one of them gives."], "routes_in_r²SCAN+rVV10": {"barrier for hopping, in the easiest direction": "The route runs along the [1-10] chains. On the corrected potential the route has 1 move, of 4.2 Å, and advances by (4.2, 0.0) Å."}, "sites_and_saddles_in_r²SCAN+rVV10": {"lowest site": {"nearest_neighbours_A": "2 P at 2.52, 1 P at 2.62, 1 In at 2.75, 1 In at 2.95, 2 In at 3.11", "height_over_the_clean_slab's_outermost_atom_A": -0.09, "most_displaced_atom_of_the_slab": "In, by 0.83 Å", "adatom's_Bader_charge_e": 1.52, "adatom's_Hirshfeld_moment_muB": 0.0, "highest_filled_and_lowest_empty_level_at_the_sampled_k_points_from_the_vacuum_eV": {"r²SCAN+rVV10": [-4.53, -3.88], "HSE06+D3(BJ)": [-4.61, -3.68]}, "atoms_around_the_adatom_A": "Zr 0.00 0.00 0.00; P -2.21 -1.20 0.20; P 2.21 -1.20 0.20; P 0.00 1.45 -2.18; In 0.00 -2.48 -1.18; In 0.00 2.95 0.21; In 2.11 -0.08 -2.29; In -2.11 -0.08 -2.29"}, "saddle of the hop in the easiest direction": {"energy_over_the_lowest_site_eV": 1.578, "nearest_neighbours_A": "1 P at 2.25, 1 In at 2.71", "height_over_the_clean_slab's_outermost_atom_A": 1.4, "most_displaced_atom_of_the_slab": "In, by 0.98 Å, with its neighbours 1 P at 2.71, 1 P at 2.76, 1 P at 2.84, 1 Zr at 3.18 Å", "adatom's_Bader_charge_e": 1.24, "adatom's_Hirshfeld_moment_muB": 0.0, "highest_filled_and_lowest_empty_level_at_the_sampled_k_points_from_the_vacuum_eV": {"r²SCAN+rVV10": [-4.4, -3.04], "HSE06+D3(BJ)": [-4.52, -2.79]}, "adatom's_rough_share_of_the_motion_along_the_path": 0.78, "atoms_around_the_adatom_A": "Zr 0.00 0.00 0.00; P 0.89 1.09 -1.76; In -1.05 -1.45 -2.03; P -2.82 0.41 -1.31; In 2.83 -0.89 -1.14; In 1.06 2.18 -4.03"}, "rearranged structure": {"energy_over_the_lowest_site_eV": -0.836, "nearest_neighbours_A": "1 P at 2.47, 2 P at 2.49, 1 In at 2.95, 2 In at 3.12", "height_over_the_clean_slab's_outermost_atom_A": -0.21, "most_displaced_atom_of_the_slab": "In, by 1.45 Å, with its neighbours 1 P at 2.75, 2 P at 3.02, 1 Zr at 3.65 Å", "adatom's_Bader_charge_e": 1.62, "adatom's_Hirshfeld_moment_muB": 0.0, "highest_filled_and_lowest_empty_level_at_the_sampled_k_points_from_the_vacuum_eV": {"r²SCAN+rVV10": [-5.05, -3.91]}, "atoms_around_the_adatom_A": "Zr 0.00 0.00 0.00; P 0.00 1.26 -2.12; P -2.03 -1.43 0.08; P 2.03 -1.43 0.08; In 0.00 2.93 0.35; In -2.18 -0.20 -2.22; In 2.18 -0.21 -2.22; In 0.00 -3.59 0.67"}}, "clean_surface": {"band_edges_on_a_Γ_centred_2x2_mesh_from_the_vacuum_eV": {"r²SCAN+rVV10": [-5.41, -4.07], "HSE06+D3(BJ)": [-5.6, -3.91]}, "the_same_at_the_k_points_of_the_adatom's_runs,_which_can_miss_the_edges": {"r²SCAN+rVV10": [-5.66, -3.79], "HSE06+D3(BJ)": [-5.86, -3.61]}}, "free_atom": {"moment_muB": {"r²SCAN+rVV10": 4.0, "rev-vdW-DF2": 2.0, "PBEsol": 4.0, "HSE06+D3(BJ)": 4.0}, "note": "Each is that method's lowest state, while the real atom has 2 unpaired electrons (by ASE's table)."}, "notes_on_the_results": {"doubts": ["The search met a structure in which the atom has gone beneath the surface, or displaced or reacted with its atoms, and which is 0.84 eV lower in r²SCAN+rVV10. So any barriers are those of a metastable adatom, and the barrier to that structure, which wasn't calculated, may be lower.", "In r²SCAN+rVV10 a path between sites that is lower than the hop leads down into a rearranged structure, on the corrected potential. It wasn't counted as a hop, so the atom may well sink or react before it hops, and no rates are given.", "At the lowest site the atom lies within the top layers, with six or more of their atoms around it, so it is no ordinary adatom."]}, "run_times": ["r²SCAN+rVV10 relaxation of a clean slab (60 atoms): 77 s on 16 vCPUs (AMD EPYC).", "search for sites and paths on the learned potential PET-MAD-S v1.6.0 (61 atoms): 728 s on 8 vCPUs (AMD EPYC).", "r²SCAN+rVV10 single points that steer the search in the DFT code, 6 runs (61 atoms): 17 to 23 s each on one H100.", "search for sites and paths on the learned potential PET-MAD-S v1.6.0, corrected to the DFT points so far, 4 runs (61 atoms): 240 to 758 s each on 8 vCPUs (AMD EPYC, Intel Xeon).", "r²SCAN+rVV10 points that settle a minimum, and its search for lower states, in the DFT code, 2 runs (61 atoms): 36 to 46 s each on one H100.", "r²SCAN+rVV10 points that settle a saddle, and its search for lower states, in the DFT code, 2 runs (61 atoms): 37 to 38 s each on one H100.", "r²SCAN+rVV10 single point of a clean slab, with the search for lower states, in the DFT code (60 atoms): 274 s on 16 vCPUs (Intel Xeon).", "r²SCAN+rVV10 states of a free atom in the DFT code (1 atoms): 291 s on 8 vCPUs (AMD EPYC).", "r²SCAN+rVV10 single point of a clean slab, for its band edges, in the DFT code (60 atoms): 9 s on one H200.", "r²SCAN+rVV10 single points for the adatom's vibrations in the DFT code, 2 runs (61 atoms): 15 to 16 s each on one H100.", "rev-vdW-DF2 relaxation of a clean slab, 2 runs (60 atoms): 17 to 62 s each on 16 vCPUs (AMD EPYC).", "rev-vdW-DF2 single point of a clean slab, with the search for lower states, in the DFT code (60 atoms): 73 s on 16 vCPUs (AMD EPYC).", "rev-vdW-DF2 states of a free atom in the DFT code (1 atoms): 60 s on 8 vCPUs (AMD EPYC).", "rev-vdW-DF2 points that settle a minimum, and its search for lower states, in the DFT code (61 atoms): 54 s on one H100.", "rev-vdW-DF2 points that settle a saddle, and its search for lower states, in the DFT code (61 atoms): 38 s on one H100.", "PBEsol relaxation of a clean slab, 2 runs (60 atoms): 11 to 44 s each on 16 vCPUs (AMD EPYC).", "PBEsol single point of a clean slab, with the search for lower states, in the DFT code (60 atoms): 38 s on 16 vCPUs (AMD EPYC).", "PBEsol states of a free atom in the DFT code (1 atoms): 100 s on 8 vCPUs (AMD EPYC).", "PBEsol points that settle a minimum, and its search for lower states, in the DFT code (61 atoms): 26 s on one H100.", "PBEsol points that settle a saddle, and its search for lower states, in the DFT code (61 atoms): 26 s on one H100.", "HSE06+D3(BJ) single point of a clean slab, with the search for lower states, in the DFT code (60 atoms): 29 s on one H200.", "HSE06+D3(BJ) states of a free atom in the DFT code (1 atoms): 517 s on 8 vCPUs (AMD EPYC).", "HSE06+D3(BJ) single point of a clean slab, for its band edges, in the DFT code (60 atoms): 9 s on one H200.", "HSE06+D3(BJ) single points, with the search for lower states, in the DFT code (61 atoms): 45 s on one H100."]}